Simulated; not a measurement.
{"formula": "SnSb2Te4", "space_group": "R-3m", "property": "band gap", "method": {"name": "HSE06, without phonons or spin–orbit coupling, but for the values that name the coupling", "program": "dft"}, "notes": ["The change that spin–orbit coupling makes to the gap is from HSE06 made self-consistent with it.", "The gap with the coupling is the one to compare with measurement.", "In our tests on 16 gaps under 4 eV, HSE06 with the coupling was 0.2 eV narrower than measured on average, and it can be 1 eV narrower in an ionic crystal.", "Coordinates of k are in the reciprocal axes of the conventional cell."], "caution": "Some of these results are doubtful; see the notes after them.", "structure": {"cell": {"a": 4.337, "c": 41.914}, "sites": [["Sn", "3a", 0, 0, 0], ["Sb", "6c", 0, 0, 0.4254], ["Te", "6c", 0, 0, 0.1317], ["Te", "6c", 0, 0, 0.2884]], "relaxed_in": "r²SCAN+rVV10", "starting_structure": "a calculated one from the Materials Project"}, "values": {"band_gap_eV": 0.46, "gap_type": "direct", "valence_top_at": "zone-boundary point k = (0, 0, 1.5)", "conduction_bottom_at": "zone-boundary point k = (0, 0, 1.5)", "least_direct_gap_eV": 0.46, "band_gap_with_spin_orbit_eV": 0.09, "least_direct_gap_with_spin_orbit_eV": 0.09}, "ground_state": {"method": "r²SCAN+rVV10", "program": "dft", "energy_above_hull_meV_per_atom": 1, "band_gap_eV": 0.34, "band_gap_with_spin_orbit_eV": 0.0, "magnetic_order": "none"}, "notes_on_the_results": {"notes": ["In so narrow a gap the coupling may have inverted the bands, which this calculation doesn't check."], "on_the_method": {"known_error": "In our tests on 27 semiconductors to which it gave under 1 eV, HSE06 missed the measured gap by 0.2 eV on average."}}, "run_times": {"this_property": ["HSE06 single point with band energies (7 atoms, 100 k-points, bands at 7 k-points): 2.8 min on 16 vCPUs (AMD EPYC).", "HSE06+SOC single point with band energies, 4 runs (7 atoms, 100 k-points): from 2.0 min (bands at 1 k-point) to 6.5 min (bands at 3 k-points) on 32 vCPUs (AMD EPYC), summing to 21 min.", "Together these used 12 vCPU-hours."]}}